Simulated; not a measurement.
{"formula": "CsKAuP", "space_group": "P2_1/m", "property": "effective masses", "method": {"name": "r²SCAN+rVV10 without spin–orbit coupling or phonons, as the bare bands' conductivity masses, averaged over each edge's carriers at 300 K", "program": "The DFT code and BoltzTraP2 26.3.1", "known_error": "In our tests against HSE06 with spin–orbit coupling, r²SCAN's mean masses were 8% off for the electrons of 12 semiconductors and 13% off for the holes of nine, which were mostly too light."}, "notes": ["A carrier's mass is the harmonic mean over directions.", "The distance to the next band is the least at one k-point, among the states within 0.1 eV of the edge.", "Spin–orbit coupling on its heavy atoms can change the masses markedly.", "Coordinates of k are in the reciprocal axes of the conventional cell."], "caution": "The crystal's structure or ground state is in some doubt; see the notes after the results.", "structure": {"cell": {"a": 6.178, "b": 6.268, "c": 6.696, "beta": 108.69}, "sites": [["Cs", "2e", 0.4474, 0.25, 0.8268], ["K", "2e", 0.8031, 0.25, 0.5079], ["Au", "2a", 0, 0, 0], ["P", "2e", 0.2044, 0.25, 0.2654]], "relaxed_in": "r²SCAN+rVV10", "starting_structure": "a calculated one from the Open Quantum Materials Database"}, "values": {"electron_mass_mₑ": 0.35, "electron_masses_by_direction_mₑ": {"along b": 0.2, "at 4° from a": 0.45, "at 4° from the normal to the ab plane": 0.79}, "electron_density_of_states_mass_mₑ": 0.42, "effective_density_of_conduction_states_at_300_K_per_cm3": 6.9e+18, "conduction_bottom_at": "zone-boundary point k = (0, 0, 0.5)", "distance_to_the_next_conduction_band_eV": 0.71, "hole_mass_mₑ": 2.8, "hole_masses_by_direction_mₑ": {"along b": 1.7, "along a": 2.3, "normal to the ab plane": 21}, "hole_density_of_states_mass_mₑ": 4.3, "effective_density_of_valence_states_at_300_K_per_cm3": 2.2e+20, "valence_top_at": "zone-boundary point k = (0, 0, 0.5)", "distance_to_the_next_valence_band_eV": 0.71}, "ground_state": {"method": "r²SCAN+rVV10", "program": "dft", "energy_above_hull_meV_per_atom": 14, "magnetic_order": "none"}, "notes_on_the_results": {"notes": ["The remaining notes are on the crystal's structure and ground state.", "At its size, the gap in r²SCAN+rVV10 is typically 20 to 40% too narrow, by our tests, and can be under half the real one."]}, "run_times": {"this_property": ["r²SCAN+rVV10 single point with band energies, 5 runs (8 atoms, 36 k-points): from 5 s (bands at 77 k-points) to 14 s (bands at 320 k-points) on 16 vCPUs (Intel Xeon), summing to 48 s.", "BoltzTraP2, band interpolation and Boltzmann transport (8 atoms, 2 bands, 582 irreducible k-points): 9 s on 4 vCPUs (Intel Xeon).", "Together these used 13 vCPU-minutes."]}}